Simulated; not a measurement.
{"formula": "Na6O(SO4)2", "space_group": "Fm-3m", "property": "electronic permittivity and Born charges", "method": {"name": "HSE06 perturbation theory, with the ions held, on the structure from r²SCAN", "program": "dft", "known_error": "In our tests of HSE06 on 19 crystals without moments, the electronic permittivity was typically 2% from the measured one, and at worst 35% too low."}, "notes": ["The indices and the reflectance, at normal incidence, hold well below the gap and above the vibrations, and the polarisability is by Clausius and Mossotti's relation.", "Tensors have x along a and y in the plane of a and b, and a Born tensor is that of the atom at its site's listed position, with a row for each direction of the field. An element's sites are numbered in the structure's order.", "The structure's stability wasn't tested in HSE06.", "The remaining notes are on the crystal's structure and ground state.", "The gap in r²SCAN is typically 20 to 30% too narrow, by our tests."], "structure": {"cell": {"a": 9.627}, "sites": [["Na", "24e", 0.2367, 0, 0], ["S", "8c", 0.25, 0.25, 0.25], ["O", "4a", 0, 0, 0], ["O", "32f", 0.3389, 0.3389, 0.3389]], "relaxed_in": "r²SCAN", "starting_structure": "a calculated one from the Materials Project"}, "values": {"electronic_permittivity": 2.18, "refractive_index": 1.48, "principal_refractive_indices": [1.478, 1.478, 1.478], "birefringence": 0.0, "reflectance_below_the_gap": 0.037, "electronic_polarisability_Å3_per_formula_unit": 15.1, "electronic_permittivity_tensor": [[2.18, 0, 0], [0, 2.18, 0], [0, 0, 2.18]], "born_charges_e": [{"site": "Na", "mean": 1.04, "tensor": [[0.86, 0, 0], [0, 1.13, 0], [0, 0, 1.13]]}, {"site": "S", "mean": 3.12}, {"site": "O1", "mean": -1.63}, {"site": "O2", "mean": -1.36, "tensor": [[-1.36, -0.33, -0.33], [-0.33, -1.36, -0.33], [-0.33, -0.33, -1.36]]}]}, "ground_state": {"method": "r²SCAN", "program": "dft", "energy_above_hull_meV_per_atom": 0, "magnetic_order": "none"}, "run_times": {"this_property": ["HSE06 single point (17 atoms, 16 k-points): 8 s on 16 vCPUs (AMD EPYC).", "HSE06 DFPT permittivity and Born charges with their ground state (17 atoms, 16 k-points, further k-points of its own for the field's response): 32 s on 16 vCPUs (AMD EPYC).", "Together these used 11 vCPU-minutes."]}}